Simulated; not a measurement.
{"formula": "Mn2Nb3VO12", "space_group": "Pc", "property": "band gap", "method": {"name": "HSE06, without phonons or spin–orbit coupling", "program": "dft", "known_error": "In our tests on 44 magnetic insulators of 3d metals, HSE06 missed the measured gap, mostly an edge of absorption, by 0.7 eV on average, and was usually too wide."}, "notes": ["The least direct gap is taken within one spin.", "HSE06's band edges were sought on its k-mesh, at points where the ground state's bands lie at or near their edges, and where its own levels pointed to a narrower gap. So a place that symmetry doesn't fix is usually taken from those bands, and is only rough.", "Coordinates of k are in the reciprocal axes of the conventional cell.", "The remaining notes are on the crystal's structure and ground state.", "r²SCAN+U can choose the wrong magnetic order, or give one to a crystal that really has none."], "caution": "The crystal's structure or ground state is in some doubt; see the notes after the results.", "structure": {"cell": {"a": 5.011, "b": 14.291, "c": 5.754, "beta": 90.25}, "sites": [["Mn", "2a", 0, 0.2442, 0], ["Mn", "2a", 0.4949, 0.2437, 0.6364], ["Nb", "2a", 0.0051, 0.4104, 0.5025], ["Nb", "2a", 0.4891, 0.0834, 0.1425], ["Nb", "2a", 0.5058, 0.41, 0.1309], ["V", "2a", 0.9855, 0.0877, 0.5018], ["O", "2a", 0.1466, -0.0003, 0.1713], ["O", "2a", 0.1542, 0.3284, 0.703], ["O", "2a", 0.1849, 0.3464, 0.2186], ["O", "2a", 0.2844, 0.1472, 0.4174], ["O", "2a", 0.3314, 0.4948, 0.442], ["O", "2a", 0.3498, 0.1663, 0.9356], ["O", "2a", 0.6563, 0.3283, 0.9308], ["O", "2a", 0.6608, 0.0093, 0.4513], ["O", "2a", 0.6838, 0.3458, 0.4175], ["O", "2a", 0.8067, 0.1495, 0.2257], ["O", "2a", 0.8315, 0.4943, 0.1925], ["O", "2a", 0.851, 0.1611, 0.6928]], "relaxed_in": "r²SCAN+U (U = 1.7 eV on Mn and 1 eV on V)", "starting_structure": "a calculated one from the Open Quantum Materials Database"}, "values": {"band_gap_eV": 2.37, "gap_type": "indirect, but nearly direct", "valence_top_at": "near k = (0.36, 0, −0.26)", "conduction_bottom_at": "near k = (0.24, 0.43, −0.47)", "least_direct_gap_eV": 2.39, "least_direct_gap_at": "near k = (0.33, 0, −0.38)", "sizes_of_the_largest_moments_within_atomic_spheres_μB": {"Mn": 4.2, "V": 0.14}}, "ground_state": {"method": "r²SCAN+U", "program": "dft", "energy_above_hull_meV_per_atom": 8, "band_gap_eV": 1.49, "magnetic_order": "ferromagnetic", "kind_of_order_is_decided_in_this_method": false}, "notes_on_the_results": {"notes": ["Both edges belong to the majority spin.", "The remaining notes are on the crystal's structure and ground state.", "The magnetic order is undecided, since the lowest states are too close to rank with confidence.", "The gap depends on the order: in r²SCAN+U and on the same k-points, another state, with opposed spins and no net moment, has a gap that is 0.20 eV wider."]}, "run_times": {"this_property": ["HSE06 single point with band energies (36 atoms, 16 k-points, bands at 8 k-points, spin-polarised): 2.1 min on 16 vCPUs (AMD EPYC)."]}}